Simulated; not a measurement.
{"material": "amorphous Si₅₇C₃₁N₁₂ at 2.736 g/cm³", "nominal_atomic_percent": {"C": 31.0, "N": 12.0, "Si": 57.0}, "how_its_cells_were_made": "Learned potentials (NEPs) cooled 6 melts of about 100 atoms (starting temperature 3800 to 4200 K) at 8.3 to 130 K/ps, at the stated density. Of several coolings of each, the amorphous one of lowest energy was annealed by the learned potential PET-MAD. The amorphous ones were 2 from NEP89 and 4 from the NEP fitted to PBEsol. VASP, in r²SCAN+rVV10 without spin, then relaxed each glass's atoms at 0 K. Springs hindered gas molecules from forming while it was hot. The density is an input. So fast a quench leaves far more dangling bonds than a real film has, and the composition may really crystallise or unmix.", "cells": 6, "density": {"method": "It's an input.", "g_per_cm3": 2.74}, "pressure": {"method": "The static pressure at that density, in r²SCAN+rVV10 by our DFT code.", "known_error": "It was within 1.5 GPa of VASP's in 19 films. It depends on the quench, and isn't a prediction of a deposited film's stress.", "gpa": -5.0}, "thermal_conductivity": {"method": "Calculated by the harmonic theory of Allen and Feldman, in r²SCAN+rVV10 without spin, by our plane-wave PAW DFT code. That relaxed each cell's atoms again at its volume, to 0.003 eV/Å, and found its force constants by perturbation theory, at 500 eV and the k-point (¼, ¼, ¼). They were interpolated to 4×4×4 wavevectors, with the long-ranged forces of the Born charges. Those forces are left out in cells 1 and 4, where the filled and empty levels at that k-point, which may be a defect's, lie within 0.5 eV, and the levels there are smeared by 0.05 eV. A mode's diffusivity sums its couplings to the others by the heat flux, and we gave that sum's delta function a Gaussian's standard deviation of 1.5 to 1.6 meV, which is four spacings of the lower half of the modes. The modes have Bose–Einstein statistics, and the structure is frozen at every temperature. Anharmonicity, the long free paths of sound waves, any electrons' heat and a film's interfaces are left out.", "known_error": "It failed its check, and can read far too low. For 17 films of silicon nitride, silicon and carbon at room temperature, it gave a median 0.7 of the measured value, and 0.4 to 1.0 for eight in ten. It told them apart no better than one constant does. Hydrogenated silicon came out at a third of the measured value, and a bulk diamond-like carbon at under a tenth. Three carbon films read 0.8 to 1.5 at room temperature, and 0.4 to 0.9 at 100 K.", "numerical_tests": "In tests on ten networks' cells, more k-points moved the value at 300 K by 1% or less, and the Born charges' forces by up to 3%. Twice the atoms raised silicon's by 11%. VASP's force constants, with our own sum, agreed within about 1% in one cell.", "cautions": ["Some of these results are doubtful; see the notes after them."], "at_300_k_w_per_m_k": 1.11, "its_standard_error_over_the_cells": 0.02, "by_cell_at_300_k_w_per_m_k": {"1": 1.05, "2": 1.14, "3": 1.1, "4": 1.08, "5": 1.15, "6": 1.16}, "thermal_diffusivity_at_300_k_mm2_per_s": 0.554, "by_temperature_w_per_m_k": {"100 K": 0.476, "150 K": 0.734, "200 K": 0.911, "250 K": 1.03, "300 K": 1.11, "400 K": 1.21, "500 K": 1.27, "600 K": 1.3}, "notes_on_the_results": {"cautions": ["In cells 2, 4, 5 and 6, halving or doubling the Gaussian changes the value at 300 K by 10 to 13%.", "In every cell, halving or doubling the Gaussian changes the value at 100 K by 14 to 26%."]}}, "minimum_thermal_conductivity": {"method": "Cahill and Pohl's formula, for comparison, with the speeds of sound from Voigt's averages of VASP's r²SCAN+rVV10 elastic constants. For those a learned potential proposed how the ions follow a strain.", "known_error": "For 17 films, the value at 300 K was a median 0.75 of the measured one, and 0.55 to 1.5 for eight in ten. It told them apart no better than one constant does.", "longitudinal_and_transverse_speeds_km_per_s": [9.63, 5.93], "at_300_k_w_per_m_k": 1.5, "at_high_temperature_w_per_m_k": 2.2}, "thermodynamics": {"method": "Our harmonic sums over the same r²SCAN+rVV10 modes of our DFT code, at constant volume.", "known_error": "They weren't checked against measurements. They leave out anharmonicity, expansion, the glass transition and the configurational entropy.", "heat_capacity_j_per_g_k": {"100 K": 0.188, "150 K": 0.357, "200 K": 0.509, "250 K": 0.634, "300 K": 0.735, "400 K": 0.874, "500 K": 0.959, "600 K": 1.01}, "vibrational_entropy_at_300_k_j_per_k_and_mole_of_atoms": 12.2, "zero_point_energy_mev_per_atom": 93.8}, "vibrations": {"method": "Our sums over the same harmonic r²SCAN+rVV10 modes and Allen–Feldman diffusivities of our DFT code, with the cells pooled. A participation ratio is 1 where all atoms share a mode's energy equally.", "known_error": "They weren't checked against measurements. In four cells of various glasses, VASP's wavenumbers agreed within about 5 cm⁻¹ (root mean square). So small a cell describes the lowest band poorly, and overstates a localised mode's participation ratio.", "columns": ["per cent of the modes", "their mean diffusivity in mm²/s", "per cent of the conductivity at 300 K", "their mean participation ratio at Γ", "per cent of the infrared intensity at Γ, by the Born charges of cells 2, 3, 5 and 6"], "by_wavenumber_per_cm": {"0 to 100": [0.9, 3.472, 9.2, 0.07, 0.0], "100 to 200": [8.6, 0.999, 23.6, 0.32, 0.7], "200 to 300": [15.0, 0.696, 26.6, 0.44, 1.2], "300 to 400": [16.2, 0.592, 21.9, 0.44, 2.5], "400 to 500": [12.9, 0.414, 10.6, 0.4, 3.5], "500 to 600": [10.7, 0.228, 4.1, 0.31, 6.6], "600 to 700": [9.8, 0.114, 1.5, 0.17, 20.6], "700 to 800": [10.9, 0.119, 1.4, 0.16, 34.1], "800 to 900": [8.7, 0.12, 0.9, 0.14, 20.5], "900 to 1000": [4.7, 0.065, 0.2, 0.08, 7.0], "1000 to 1100": [1.2, 0.023, 0.0, 0.03, 2.6], "1100 to 1200": [0.1, 0.051, 0.0, 0.03, 0.5], "1300 to 1400": [0.1, 0.0, 0.0, 0.02, 0.0], "1400 to 1500": [0.1, 0.0, 0.0, 0.02, 0.1]}}, "dielectric_response": {"method": "Perturbation theory in r²SCAN+rVV10 by our DFT code, on a shifted 2×2×2 mesh, with the ions' part from the harmonic modes at Γ. One soft mode can dominate that part in a cell, so these are medians over cells 2, 3, 5 and 6.", "known_error": "These weren't checked against measurements, and defect levels in a quenched cell's gap can inflate them. In 16 cells the electronic constant was a median 7% above that of a method in VASP, and the static one 11%.", "electronic_dielectric_constant": 10.3, "static_dielectric_constant": 14.7, "mean_born_charges_e": {"C": -2.73, "N": -3.2, "Si": 2.16}}, "run_times": ["r²SCAN+rVV10 relaxation, perturbation theory and Allen–Feldman sums in our DFT code, 2 runs (100 atoms): 422 to 470 s each on 16 vCPUs (AMD EPYC).", "r²SCAN+rVV10 relaxation, perturbation theory with a field and Allen–Feldman sums in our DFT code, 4 runs (100 atoms): 577 to 726 s each on 16 vCPUs (AMD EPYC)."]}